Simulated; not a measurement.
{"formula": "BeSiAs2", "space_group": "I-42d", "property": "point defect", "of": {"defect": "Be vacancy"}, "method": {"name": "HSE06 supercell at one k-point, with the atoms held where r²SCAN left them after a search in PBEsol, and corrected for its size", "program": "VASP 6.6.1, with our DFT code for the band gap and the permittivities, and pydefect 0.10.1 for the correction", "known_error": "This sort of defect wasn't checked systematically, but donors' levels deeper than 0.1 eV were 0.3 eV from measured ones on average, and anion vacancies' 0.5 eV."}, "notes": ["Charges from +2 to −2 were calculated, in a supercell of 48 atoms whose images lie 10.0 Å apart. There, at one mean-value k-point, away from Γ, VASP relaxed 22 defect structures with PBEsol, and then, with r²SCAN, the best at each charge that the defect held. A relaxation stops, often at its first step in the second functional, once it is predicted to gain under 4 meV more in the first or 8 meV in the second, and that gain is counted. One that runs out of steps may have up to 50 meV left. The size correction (after Kumagai and Oba) uses a static permittivity of 10.5 to 10.8 by axis.", "At a charge of 0 or above, the vacancy's holes can bond the anions around it in many ways. So further starting structures brought those anions together, or moved one towards the empty site. The most promising new structures, if any, were also relaxed in r²SCAN, and count where it finds them clearly lower. A still lower one isn't ruled out.", "The remaining notes are on the crystal's structure and ground state.", "The gap in r²SCAN is typically 20 to 30% too narrow, by our tests."], "caution": "Some of these results are doubtful; see the notes after them.", "structure": {"cell": {"a": 5.334, "c": 10.646}, "sites": [["Be", "4a", 0, 0, 0], ["Si", "4b", 0, 0, 0.5], ["As", "8d", 0.2331, 0.25, 0.125]], "relaxed_in": "r²SCAN", "starting_structure": "a calculated one from the Materials Project"}, "values": {"host_band_gap_eV": 1.66, "stable_charges": [0, -1, -2], "transition_levels": [{"charges": "0/-1", "above_valence_band_eV": null, "below_conduction_band_eV": null}, {"charges": "-1/-2", "above_valence_band_eV": null, "below_conduction_band_eV": null}]}, "ground_state": {"method": "r²SCAN", "program": "our DFT code", "energy_above_hull_meV_per_atom": 0, "magnetic_order": "none"}, "notes_on_the_results": {"notes": ["VASP then ran HSE06 on four of the defect's structures and on the perfect cell, with the atoms held. Those are the states that were stable in r²SCAN or might become so, and the hybrid hasn't tested any other charge. The valence-band top is the perfect cell's highest level, moved by r²SCAN's step from its k-point to the true top, and the gap of 1.7 eV is HSE06's by our DFT code.", "A carrier is widely spread in the hybrid. In so small a cell its exchange with itself and the size correction then make its level too deep, so that isn't settled. In our tests such acceptors came out 0.15 to 0.35 eV deeper than measured.", "As the Fermi level rises through the gap, the defect's charge goes from 0 to −1, then −2. (0/−1) isn't settled, and came out 0.42 eV above the valence-band top and 1.23 eV below the conduction-band bottom. (−1/−2) isn't settled, and came out 0.86 eV above the valence-band top and 0.80 eV below the conduction-band bottom. No positive state was found to be stable in the gap (though the crossing (+2/0) lies only 0.18 eV inside the valence band).", "Counting from the valence-band top, the study from r²SCAN's energies, in the same gap, has (0/−1) at 0.27 eV; (−1/−2) at 0.66 eV.", "At a charge of −2, its 4 nearest As (at first 2.26 Å away) move about 0.1 Å inwards. At a charge of −1, with one unpaired electron and 44% of the atoms' spin on two As, its 4 nearest As (at first 2.26 Å away) move about 0.1 Å inwards. At a charge of 0, its 4 nearest As (at first 2.26 Å away) move about 0.1 Å inwards.", "At a charge of 0 and −1 a carrier has a wide orbital, which in so small a cell gains up to 0.14 eV too much by exchange with itself, so it may be bound that much less.", "In r²SCAN another spin lay about as low at a charge of 0. The hybrid wasn't run with that spin, so such a charge may be more stable than it seems here."]}, "run_times": {"this_property": ["Our DFT code, r²SCAN single point (8 atoms, 75 k-points): 7 s on 4 vCPUs (AMD EPYC).", "Our DFT code, HSE06 single point with band energies (8 atoms, 5×5×5 k-mesh, bands at 2 k-points): 38 s on 16 vCPUs (AMD EPYC).", "Our DFT code, r²SCAN single point with band energies (8 atoms, 147 k-points, bands at 4 k-points): 8 s on 4 vCPUs (AMD EPYC).", "Our DFT code, r²SCAN DFPT Γ-point phonons, permittivity and Born charges with their ground state (8 atoms, 147 k-points, further k-points of its own for the field's response): 25 s on 16 vCPUs (AMD EPYC).", "pydefect, finite-size charge corrections, 21 runs: 2 to 3 s each on 4 vCPUs, summing to 45 s.", "Its runs, timed or not, include those on the perfect crystal, and the semilocal search for the defect's structures."]}}